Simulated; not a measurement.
{"material": "P-3m1 Sc₂C(01-11) on I4/m Ti₄O₅(001)", "family": "joints between two conductors", "design": {"substrate": "Ti4O5", "film": "Sc2C", "fit": 1}, "method": "One abrupt interface between two stoichiometric slabs in vacuum, at 0 K, with the film strained to the substrate. Indices are on the axes of each space group's standard setting. Each crystal was relaxed beforehand in r²SCAN+rVV10 in VASP. The learned potential PET-MAD ranked its faces and endings, and with D3 chose the arrangement, and but for magnetic metals and some other magnets set the film's thinning and inner displacements and each slab's far face, which DFT holds as they are. r²SCAN+rVV10 in our DFT code (PAW, 480 eV, dipole correction) relaxed up to 6 Å on each side of the interface, and the same atoms of each slab alone, for up to three pairs of endings. The values are those of the pair with the highest work of separation less the cost of its two cuts, which is the potential's less what the bare slabs gain in DFT.", "check_against_measurements": {"summary": "The works were compared with published values for 30 pairs. The 6 pairs of solid elements, whose values rest on estimated surface energies, were 0.27 J/m² off (root mean square), but the 24 of a metal on a carbide, nitride or boride, mostly measured as liquid drops and then raised by 28% (the median by which the solid metals' calculated surface energies exceed their liquids' measured surface tensions), were 1.3 J/m² too high on average, and their differences hardly beat predicting none (1.15 against 1.26 J/m²). The work functions of 41 faces, nearly all of elements, were 0.31 eV off, and 0.11 eV too low on average. Works between other compounds, and the distance, are unchecked. About a fifth of the library was added after this comparison: most of its magnets, ordered alloys and semimetals, every crystal of over 24 atoms, and those with Pr, Nd or a noble gas.", "properties": {"work of separation": {"bar": "missed, with an error in a change of 1.18 J/m², against a bar of 0.45 and 1.44 for predicting no change", "least_change_taken_as_resolved": "1.45 J/m²"}, "contact potential": {"bar": "missed, with an error in a change of 0.41 eV, against a bar of 0.30 and 0.82 for predicting no change", "least_change_taken_as_resolved": "0.45 eV"}}}, "warnings": ["Nothing tests how far the two crystals would react in time, or whether this interface could be grown. Other faces, endings or oxygen contents can give very different values."], "substrate": {"formula": "Ti4O5", "space_group": "I4/m", "lattice_lengths_A": [6.59, 6.59, 4.143], "face": "(001)", "cells_in_the_ending": 1, "outer_planes_before_relaxing": "Ti₄O₅, Ti₄O₅ at 2.1 Å", "on_the_relaxed_bare_face": "each element's outermost atom lies at a depth of 0.0 Å for O and 0.3 Å for Ti", "bare_work_function_eV": 2.09}, "film": {"formula": "Sc2C", "space_group": "P-3m1", "lattice_lengths_A": [3.322, 3.322, 5.645], "face": "(01-11)", "cells_in_the_ending": 1, "outer_planes_before_relaxing": "ScC, Sc at 0.6 Å, ScC at 2.7 Å", "on_the_relaxed_bare_face": "each element's outermost atom lies at a depth of 0.0 Å for Sc and 0.2 Å for C", "note": "The lattice lengths are the unstrained crystal's, and the bare levels the strained film's.", "bare_work_function_eV": 3.1}, "fit": "4 cells of Sc₂C(01-11) on 2 of Ti₄O₅(001), with [2-1-10] along [100], in 86.9 Å² and 168 atoms; the film is strained by +4.0% and −0.8% in the plane and −1.1% along its normal", "values": {"work_of_separation_J_per_m2": 2.12, "shortest_distance_across_A": 2.07, "contact_potential_eV": 1.02}, "standard_errors": {}, "definitions": {"work_of_separation_J_per_m2": "The energy to part the interface into two relaxed slabs, with the film still strained.", "shortest_distance_across_A": "The shortest distance between an atom of the substrate and one of the film.", "contact_potential_eV": "The film's work function less the substrate's, on the bare faces that join."}, "search": ["the learned potential PET-MAD, with D3's dispersion, relaxed 32 placings, and has a work of separation of 2.10 J/m² for this one", "Ti₄O₅ ends, before relaxing and in one cell of its face, in Ti₄O₅, Ti₄O₅ at 2.1 Å", "Sc₂C ends, before relaxing and in one cell of its face, in ScC, Sc at 0.6 Å, ScC at 2.7 Å"], "other_endings": [], "bonding": "shortest distance across 2.07 Å (C–Ti, the film's atom first); contacts within 1.17 times their covalent radii and 0.7 Å of both atoms' shortest: C–Ti 4.6 per nm² at 2.07–2.28 Å, Sc–O 11.5 per nm² at 2.18–2.71 Å, Sc–Ti 6.9 per nm² at 2.68–3.06 Å", "structure": {"cell_A": [[6.59, 0.0, 0.0], [0.0, 13.181, 0.0], [0.0, 0.0, 35.84]], "symbols": "Ti Ti Ti Ti O O O O O Ti Ti Ti Ti O O O O O Ti Ti Ti Ti O O O O O Ti Ti Ti Ti O O O O O Ti Ti Ti Ti O O O O O Ti Ti Ti Ti O O O O O Ti Ti Ti Ti O O O O O Ti Ti Ti Ti O O O O O Ti Ti Ti Ti O O O O O Ti Ti Ti Ti O O O O O Ti Ti Ti Ti O O O O O Ti Ti Ti Ti O O O O O Sc C Sc Sc C Sc Sc C Sc Sc C Sc Sc C Sc Sc C Sc Sc C Sc Sc C Sc Sc C Sc Sc C Sc Sc C Sc Sc C Sc Sc C Sc Sc C Sc Sc C Sc Sc C Sc Sc C Sc Sc C Sc Sc C Sc Sc C Sc", "substrate_atoms": 108, "positions_from_the_learned_potential_A": [[5.19, 4.01, 6.83], [1.37, 2.57, 6.83], [4.1, 1.27, 6.85], [2.46, 5.3, 6.86], [3.28, 3.29, 6.59], [0.59, 4.48, 6.59], [5.97, 2.1, 6.6], [4.5, 5.88, 6.59], [2.06, 0.71, 6.59], [1.89, 0.56, 8.67], [4.68, 6.03, 8.67], [0.77, 4.71, 8.67], [5.8, 1.86, 8.68], [6.58, 13.18, 8.76], [3.8, 1.36, 8.84], [2.76, 5.23, 8.84], [1.23, 2.61, 8.76], [5.34, 3.98, 8.76], [5.17, 3.95, 10.85], [1.41, 2.63, 10.85], [4.03, 1.43, 10.84], [2.55, 5.15, 10.85], [3.29, 3.29, 10.87], [0.58, 4.58, 10.8], [6.0, 2.01, 10.8], [4.53, 5.95, 10.81], [2.05, 0.64, 10.81], [1.85, 0.63, 12.86], [4.7, 5.99, 12.87], [0.75, 4.74, 12.89], [5.8, 1.93, 12.82], [6.56, 0.04, 12.85], [3.86, 1.29, 12.91], [2.76, 5.25, 12.84], [1.22, 2.65, 12.87], [5.33, 4.0, 12.92], [5.13, 3.97, 15.04], [1.39, 2.66, 14.97], [4.0, 1.45, 15.03], [2.45, 5.23, 14.84], [3.25, 3.35, 14.96], [0.51, 4.61, 14.98], [5.98, 2.05, 14.89], [4.42, 5.96, 14.95], [2.02, 0.68, 14.89], [1.98, 0.89, 16.92], [4.43, 5.79, 17.15], [0.5, 4.89, 17.09], [5.81, 1.95, 16.93], [0.1, 0.14, 17.07], [3.93, 1.28, 17.13], [2.45, 5.36, 16.89], [1.27, 2.84, 16.99], [5.25, 3.87, 17.13], [5.19, 10.6, 6.83], [1.37, 9.17, 6.83], [4.1, 7.86, 6.85], [2.46, 11.89, 6.86], [3.28, 9.88, 6.59], [0.59, 11.07, 6.59], [5.97, 8.69, 6.6], [4.5, 12.47, 6.59], [2.06, 7.3, 6.59], [1.89, 7.16, 8.67], [4.68, 12.62, 8.67], [0.77, 11.3, 8.67], [5.8, 8.45, 8.68], [6.58, 6.58, 8.76], [3.8, 7.95, 8.84], [2.76, 11.82, 8.84], [1.23, 9.2, 8.76], [5.34, 10.57, 8.76], [5.17, 10.54, 10.85], [1.41, 9.23, 10.85], [4.03, 8.02, 10.84], [2.55, 11.74, 10.85], [3.29, 9.88, 10.87], [0.58, 11.17, 10.8], [6.0, 8.6, 10.8], [4.53, 12.54, 10.81], [2.05, 7.23, 10.81], [1.83, 7.16, 12.86], [4.73, 12.56, 12.87], [0.74, 11.33, 12.85], [5.76, 8.49, 12.81], [6.54, 6.61, 12.86], [3.8, 7.88, 12.9], [2.74, 11.89, 12.87], [1.19, 9.2, 12.87], [5.32, 10.56, 12.89], [5.12, 10.6, 14.94], [1.34, 9.25, 14.97], [3.88, 8.02, 14.99], [2.54, 11.84, 14.9], [3.22, 9.94, 14.92], [0.55, 11.21, 14.9], [5.89, 8.66, 14.87], [4.54, 12.59, 14.94], [1.91, 7.23, 14.9], [1.65, 7.57, 16.89], [4.8, 12.49, 17.15], [0.84, 11.42, 16.97], [5.52, 8.53, 16.88], [6.3, 6.73, 17.06], [3.66, 7.87, 17.05], [2.8, 11.95, 16.91], [1.18, 9.45, 17.04], [5.31, 10.52, 17.02], [0.53, 6.23, 29.25], [0.53, 11.39, 29.04], [2.17, 9.83, 28.92], [0.53, 11.39, 26.81], [2.18, 9.81, 26.67], [0.53, 8.25, 26.46], [2.18, 9.92, 24.43], [0.53, 8.36, 24.16], [2.18, 6.81, 23.9], [0.65, 8.44, 21.89], [2.36, 6.86, 21.68], [1.96, 11.88, 21.39], [2.51, 6.83, 19.48], [4.16, 5.43, 19.23], [6.29, 10.23, 19.17], [5.47, 12.82, 29.25], [5.47, 4.8, 29.04], [0.53, 3.24, 28.92], [5.47, 4.8, 26.81], [0.53, 3.22, 26.67], [5.47, 1.66, 26.46], [0.53, 3.32, 24.43], [5.47, 1.77, 24.16], [0.53, 0.22, 23.9], [5.37, 1.87, 21.92], [0.36, 0.27, 21.67], [0.78, 5.23, 21.56], [0.2, 0.2, 19.38], [1.39, 11.55, 19.29], [5.65, 3.76, 19.32], [3.82, 6.23, 29.25], [3.82, 11.39, 29.04], [5.47, 9.83, 28.92], [3.83, 11.39, 26.81], [5.47, 9.81, 26.67], [3.82, 8.25, 26.46], [5.47, 9.92, 24.43], [3.82, 8.36, 24.16], [5.47, 6.81, 23.9], [3.99, 8.47, 21.83], [5.68, 6.84, 21.7], [5.17, 11.93, 21.47], [5.95, 6.8, 19.43], [0.85, 5.09, 19.29], [3.14, 10.56, 18.62], [2.18, 12.82, 29.25], [2.17, 4.8, 29.04], [3.82, 3.24, 28.92], [2.18, 4.8, 26.81], [3.82, 3.22, 26.67], [2.18, 1.66, 26.46], [3.82, 3.32, 24.43], [2.18, 1.77, 24.16], [3.83, 0.22, 23.9], [2.04, 1.88, 21.87], [3.63, 0.34, 21.7], [4.05, 5.29, 21.5], [3.68, 0.72, 19.48], [4.83, 12.07, 19.23], [2.49, 3.78, 18.67]], "relaxed_positions_A": [[5.19, 4.01, 6.83], [1.37, 2.57, 6.83], [4.1, 1.27, 6.85], [2.46, 5.3, 6.86], [3.28, 3.29, 6.59], [0.59, 4.48, 6.59], [5.97, 2.1, 6.6], [4.5, 5.88, 6.59], [2.06, 0.71, 6.59], [1.89, 0.56, 8.67], [4.68, 6.03, 8.67], [0.77, 4.71, 8.67], [5.8, 1.86, 8.68], [6.58, 13.18, 8.76], [3.8, 1.36, 8.84], [2.76, 5.23, 8.84], [1.23, 2.61, 8.76], [5.34, 3.98, 8.76], [5.17, 3.95, 10.85], [1.41, 2.63, 10.85], [4.03, 1.43, 10.84], [2.55, 5.15, 10.85], [3.29, 3.29, 10.87], [0.58, 4.58, 10.8], [6.0, 2.01, 10.8], [4.53, 5.95, 10.81], [2.05, 0.64, 10.81], [1.86, 0.73, 12.85], [4.7, 5.88, 12.92], [0.7, 4.71, 12.9], [5.87, 1.88, 12.84], [6.59, 0.01, 12.89], [3.9, 1.25, 12.93], [2.68, 5.33, 12.86], [1.24, 2.7, 12.93], [5.32, 3.9, 12.91], [5.16, 4.03, 14.97], [1.42, 2.61, 15.05], [4.0, 1.4, 15.07], [2.53, 5.16, 14.89], [3.3, 3.3, 14.95], [0.56, 4.58, 15.0], [5.99, 2.08, 14.95], [4.45, 6.0, 15.0], [2.04, 0.62, 14.91], [1.98, 0.92, 16.98], [4.47, 5.79, 17.24], [0.52, 4.95, 17.19], [5.8, 1.89, 17.04], [0.13, 0.12, 17.12], [3.91, 1.24, 17.19], [2.5, 5.33, 16.89], [1.3, 2.85, 17.05], [5.32, 3.89, 17.1], [5.19, 10.6, 6.83], [1.37, 9.17, 6.83], [4.1, 7.86, 6.85], [2.46, 11.89, 6.86], [3.28, 9.88, 6.59], [0.59, 11.07, 6.59], [5.97, 8.69, 6.6], [4.5, 12.47, 6.59], [2.06, 7.3, 6.59], [1.89, 7.16, 8.67], [4.68, 12.62, 8.67], [0.77, 11.3, 8.67], [5.8, 8.45, 8.68], [6.58, 6.58, 8.76], [3.8, 7.95, 8.84], [2.76, 11.82, 8.84], [1.23, 9.2, 8.76], [5.34, 10.57, 8.76], [5.17, 10.54, 10.85], [1.41, 9.23, 10.85], [4.03, 8.02, 10.84], [2.55, 11.74, 10.85], [3.29, 9.88, 10.87], [0.58, 11.17, 10.8], [6.0, 8.6, 10.8], [4.53, 12.54, 10.81], [2.05, 7.23, 10.81], [1.81, 7.3, 12.83], [4.73, 12.49, 12.9], [0.74, 11.31, 12.84], [5.84, 8.46, 12.83], [6.55, 6.59, 12.89], [3.86, 7.83, 12.91], [2.7, 11.94, 12.9], [1.22, 9.28, 12.92], [5.33, 10.5, 12.89], [5.16, 10.61, 14.93], [1.37, 9.22, 15.0], [3.89, 8.0, 15.02], [2.58, 11.8, 14.96], [3.26, 9.91, 14.93], [0.58, 11.18, 14.92], [5.92, 8.66, 14.93], [4.56, 12.59, 14.98], [1.95, 7.18, 14.87], [1.65, 7.52, 16.9], [4.85, 12.49, 17.22], [0.84, 11.42, 17.05], [5.48, 8.52, 16.97], [6.29, 6.76, 17.13], [3.6, 7.86, 17.11], [2.85, 11.86, 16.93], [1.16, 9.41, 17.04], [5.36, 10.52, 17.0], [0.56, 6.15, 29.32], [0.55, 11.31, 29.11], [2.2, 9.75, 28.98], [0.56, 11.31, 26.87], [2.2, 9.73, 26.73], [0.56, 8.17, 26.52], [2.21, 9.84, 24.49], [0.56, 8.28, 24.22], [2.21, 6.73, 23.96], [0.69, 8.37, 21.94], [2.38, 6.8, 21.71], [1.97, 11.83, 21.39], [2.53, 6.81, 19.51], [4.18, 5.39, 19.25], [6.31, 10.2, 19.17], [5.5, 12.74, 29.32], [5.5, 4.72, 29.11], [0.56, 3.16, 28.98], [5.5, 4.72, 26.87], [0.56, 3.14, 26.73], [5.5, 1.58, 26.52], [0.56, 3.24, 24.49], [5.5, 1.69, 24.22], [0.56, 0.14, 23.96], [5.39, 1.8, 21.97], [0.38, 0.22, 21.71], [0.78, 5.2, 21.57], [0.24, 0.19, 19.41], [1.42, 11.55, 19.25], [5.65, 3.73, 19.31], [3.85, 6.15, 29.32], [3.85, 11.31, 29.11], [5.5, 9.75, 28.98], [3.86, 11.31, 26.87], [5.5, 9.73, 26.73], [3.85, 8.17, 26.52], [5.5, 9.84, 24.49], [3.85, 8.28, 24.22], [5.5, 6.73, 23.96], [4.02, 8.39, 21.91], [5.69, 6.81, 21.75], [5.22, 11.88, 21.5], [5.95, 6.79, 19.46], [0.86, 5.07, 19.28], [3.18, 10.52, 18.62], [2.2, 12.74, 29.32], [2.2, 4.72, 29.11], [3.85, 3.16, 28.98], [2.21, 4.72, 26.87], [3.85, 3.14, 26.73], [2.2, 1.58, 26.52], [3.85, 3.24, 24.49], [2.21, 1.69, 24.22], [3.85, 0.14, 23.96], [2.05, 1.8, 21.91], [3.65, 0.27, 21.73], [4.08, 5.24, 21.52], [3.7, 0.66, 19.5], [4.86, 12.0, 19.26], [2.5, 3.75, 18.69]], "largest_force_eV_per_A": 0.064}, "run_times": ["structure search with the learned potential PET-MAD and D3 (168 atoms): 327 s on 16 vCPUs (AMD EPYC).", "r²SCAN+rVV10 relaxation of a slab in our DFT code, 3 runs (60 to 168 atoms): 157 to 1,205 s each on 16 vCPUs (AMD EPYC, Intel Xeon).", "r²SCAN+rVV10 single point of a slab in our DFT code (168 atoms): 328 s on 60 vCPUs (Intel Xeon).", "r²SCAN+rVV10 single point of a slab in our DFT code, 2 runs (60 to 108 atoms): 60 to 130 s each on 16 vCPUs (AMD EPYC)."]}